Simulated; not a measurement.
{"formula": "Na3La2AcSe6", "space_group": "C2/m", "property": "relaxed structure and formation energy", "method": {"name": "r²SCAN+rVV10", "program": "dft", "known_error": "On compounds with a large volume per atom in our tests, it missed measured formation enthalpies by 0.06 eV per atom and volumes by 1.7% on average."}, "notes": ["A learned potential took the relaxation's first steps, and DFT finished it. No distortion of lower symmetry was looked for, except any that an order of spins or orbitals brings, so the crystal may be unstable against one.", "The values with spin–orbit coupling rest on a further run, with no atom moved. All the others leave it out.", "The hull is built from a list of measured and predicted phases of these elements, in the same method. Most of those were relaxed by a learned potential and then loosely by DFT, which in a few left the potential's cell as it was.", "A label such as Na1 counts that element's sites, in the structure's order.", "The formation energy is relative to bcc Na, double hcp La, fcc Ac and trigonal Se.", "Our list of phases has no other structure of this formula, so none was compared.", "Actinium has no stable isotope, so this crystal is radioactive.", "The gap in r²SCAN+rVV10 is typically 20 to 30% too narrow, by our tests."], "values": {"formation_energy_eV_per_atom": -2.006, "energy_above_hull_meV_per_atom": 2, "cohesive_energy_eV_per_atom": 4.67, "band_gap_eV": 2.51, "gap_is_direct": false, "least_direct_gap_eV": 2.69, "density_g_per_cm3": 5.05, "volume_Å3_per_atom": 28.69, "magnetic_order": "none", "formation_energy_with_spin_orbit_eV_per_atom": -2.006, "band_gap_with_spin_orbit_eV": 2.44, "least_direct_gap_with_spin_orbit_eV": 2.66, "dimensions_of_bonding": 3, "is_polar": false, "nearest_neighbours_Å": {"La–Se": 3.02, "Na–Se": 3.03, "Ac–Se": 3.09}, "neighbours": {"Na1": "6 Se (2 at 3.03 and 4 at 3.11 Å) [NaSe₆ octahedron]", "Na2": "6 Se (2 at 3.04, 2 at 3.10 and 2 at 3.11 Å) [NaSe₆ octahedron]", "La": "6 Se at 3.02 Å [LaSe₆ octahedron]", "Ac": "6 Se at 3.09 Å [AcSe₆ octahedron, angles 87 to 93°]", "Se1": "2 La at 3.02 Å, 3 Na (1 at 3.03 and 2 at 3.10 Å) and 1 Ac at 3.09 Å", "Se2": "2 La at 3.02 Å, 3 Na (1 at 3.04 and 2 at 3.11 Å) and 1 Ac at 3.09 Å"}, "lowest_mixture_of_other_formulas": [{"formula": "NaLaSe2", "space_group": "R-3m", "share_of_atoms": 0.667, "formation_energy_eV_per_atom": -2.013, "structure_is_from": "the Materials Project"}, {"formula": "NaAcSe2", "space_group": "R-3m", "share_of_atoms": 0.333, "formation_energy_eV_per_atom": -2.0, "structure_is_by_analogy": true}], "energy_above_that_mixture_meV_per_atom": 2}, "structure": {"cell": {"a": 7.616, "b": 13.192, "c": 7.31, "beta": 110.34}, "sites": [["Na", "2a", 0, 0, 0], ["Na", "4g", 0, 0.3333, 0], ["La", "4h", 0, 0.1667, 0.5], ["Ac", "2d", 0, 0.5, 0.5], ["Se", "4i", 0.2412, 0, 0.7455], ["Se", "8j", 0.2483, 0.1703, 0.2561]], "relaxed_in": "r²SCAN+rVV10", "before_relaxation": {"source": "a calculated one from the Alexandria database", "space_group": "C2/m", "cell": {"a": 7.677, "b": 13.296, "c": 7.422, "beta": 110.15}, "sites": [["Na", "2a", 0, 0, 0], ["Na", "4g", 0, 0.333, 0], ["La", "4h", 0, 0.1667, 0.5], ["Ac", "2d", 0, 0.5, 0.5], ["Se", "4i", 0.2395, 0, 0.7406], ["Se", "8j", 0.25, 0.1703, 0.261]]}}, "notes_on_the_results": {"notes": ["Through its 6 Se, each Na shares edges with 6 Na, 4 La and 2 Ac, and corners with 4 La and 2 Ac. Through its 6 Se, La shares edges with 6 Na, 3 La and 3 Ac, and corners with 6 Na. Through its 6 Se, Ac shares edges with 6 Na and 6 La, and corners with 6 Na.", "No moments survive from a start with parallel spins.", "The band gap is indirect, from a point near k = (0, 0.4, 0) to the zone-boundary point k = (0, 1, 0). At their nearest, the two edges' k-points lie 0.29 Å⁻¹ apart. The least direct gap lies at the zone-boundary point k = (0.5, 0.5, −0.5). Here k is in the reciprocal axes of the conventional cell."]}, "run_times": {"relaxation_and_ground_state": ["The learned potential PET-MAD, first guess at the structure, which DFT may not use (12 atoms): 11 s on 4 vCPUs (AMD EPYC).", "r²SCAN+rVV10 single point, 2 runs (12 atoms, 3×3×3 k-mesh): 50 s and 2.1 min (spin-polarised) on 4 vCPUs (Intel Xeon).", "r²SCAN+rVV10 single point (12 atoms, 5×5×5 k-mesh): 28 s on 16 vCPUs (Intel Xeon).", "r²SCAN+rVV10 relaxation (12 atoms, 3×3×3 k-mesh, 6 steps): 84 s on 16 vCPUs (Intel Xeon).", "r²SCAN+rVV10 single point with band energies, 2 runs (12 atoms, 30 k-points): 21 s (bands at 33 k-points) and 28 s (bands at 78 k-points) on 16 vCPUs (Intel Xeon).", "r²SCAN+rVV10+SOC single point with band energies (12 atoms, 3×3×3 k-mesh, bands at 12 k-points): 88 s on 16 vCPUs (Intel Xeon).", "Together these used 79 vCPU-minutes."]}}